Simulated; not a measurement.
{"formula": "KTlS", "space_group": "P2_1/m", "property": "relaxed structure and formation energy", "method": {"name": "r²SCAN+rVV10", "program": "our DFT code"}, "notes": ["A learned potential took the relaxation's first steps, and DFT finished it. No distortion of lower symmetry was looked for, except any that an order of spins or orbitals brings, so the crystal may be unstable against one.", "The values with spin–orbit coupling rest on a further run, with no atom moved. All the others leave it out. In our tests on six compounds, our DFT code and VASP differed by 0.01 eV per atom on average in the coupling's effect on the formation energy.", "The hull is built from a list of measured and predicted phases of these elements, in the same method. Most of those were relaxed by a learned potential and then loosely by DFT, which in a few left the potential's cell as it was.", "Without spin–orbit coupling, which lowers free atoms of Tl, Pb, Bi and Po, the cohesive energy is too high.", "The formation energy is relative to bcc K, hcp Tl and orthorhombic S₈.", "Our list of phases has no other structure of this formula, so none was compared.", "The gap in r²SCAN+rVV10 is typically 20 to 30% too narrow, by our tests.", "With spin–orbit coupling a gap in r²SCAN+rVV10 is usually too narrow, so it needn't be nearer the real one than the gap without."], "values": {"formation_energy_eV_per_atom": -0.878, "energy_above_hull_meV_per_atom": 0, "cohesive_energy_eV_per_atom": 3.0, "band_gap_eV": 1.84, "gap_is_direct": false, "least_direct_gap_eV": 2.05, "density_g_per_cm3": 4.97, "volume_Å3_per_atom": 30.66, "magnetic_order": "none", "formation_energy_with_spin_orbit_eV_per_atom": -0.85, "band_gap_with_spin_orbit_eV": 1.72, "least_direct_gap_with_spin_orbit_eV": 1.96, "dimensions_of_bonding": 3, "is_polar": false, "nearest_neighbours_Å": {"Tl–S": 2.78, "K–S": 3.13}, "neighbours": {"K": "4 S (2 at 3.13, 1 at 3.18 and 1 at 3.20 Å) and 3 Tl (2 at 3.58 and 1 at 3.62 Å) [KS₄, with angles of 91, 101, 105 and 144°]", "Tl": "3 S (1 at 2.78 and 2 at 2.96 Å) and 3 K (2 at 3.58 and 1 at 3.62 Å)", "S": "3 Tl (1 at 2.78 and 2 at 2.96 Å) and 4 K (2 at 3.13, 1 at 3.18 and 1 at 3.20 Å)"}, "shortest_distances_of_other_pairs_Å": {"K–K": 3.86, "Tl–Tl": 3.86}, "lowest_mixture_of_other_formulas": [{"formula": "K5TlS4", "space_group": "Pbca", "share_of_atoms": 0.667, "formation_energy_eV_per_atom": -1.149, "structure_is_by_analogy": true}, {"formula": "Tl2S", "space_group": "P3", "share_of_atoms": 0.2, "formation_energy_eV_per_atom": -0.418, "structure_is_from": "the Materials Project"}, {"formula": "Tl", "share_of_atoms": 0.133}], "energy_above_that_mixture_meV_per_atom": -28}, "structure": {"cell": {"a": 6.059, "b": 4.469, "c": 7.441, "beta": 114.06}, "sites": [["K", "2e", 0.2156, 0.25, 0.4118], ["Tl", "2e", 0.2165, 0.25, 0.9252], ["S", "2e", 0.6406, 0.25, 0.2654]], "relaxed_in": "r²SCAN+rVV10", "before_relaxation": {"source": "a calculated one from the Alexandria database", "space_group": "P2_1/m", "cell": {"a": 6.162, "b": 4.59, "c": 7.589, "beta": 113.3}, "sites": [["K", "2e", 0.2179, 0.25, 0.4168], ["Tl", "2e", 0.2268, 0.25, 0.929], ["S", "2e", 0.6449, 0.25, 0.2685]]}}, "notes_on_the_results": {"notes": ["Through its 3 S, Tl shares edges with 2 Tl, and corners with 2 Tl (Tl–S–Tl 98°). That count leaves out K.", "The relaxed crystal is itself among the listed phases, one from Alexandria.", "No moments survive from a start with parallel spins.", "The band gap is indirect, from a point near k = (0.03, 0.2, 0.47) to a point near k = (0.17, 0, 0.2). The least direct gap lies at a point near k = (0.16, 0, 0.21). Here k is in the reciprocal axes of the conventional cell."], "on_the_method": {"known_error": "On compounds with a large volume per atom in our tests, it missed measured formation enthalpies by 0.06 eV per atom and volumes by 1.7% on average. Its competing phases and elements may have used any of our builds. Put on one zero, their energies agreed within 0.13 meV per atom in nine of ten, but about one magnetic run in fifty ended in another state."}}, "run_times": {"relaxation_and_ground_state": ["The learned potential PET-MAD, first guess at the structure, which DFT may not use (6 atoms): 13 s on 4 vCPUs (AMD EPYC).", "Our DFT code, r²SCAN+rVV10 single point, 3 runs (6 atoms): from 4 s (36 k-points) to 14 s (48 k-points, spin-polarised) on 4 vCPUs, summing to 27 s.", "Our DFT code, r²SCAN+rVV10 relaxation (6 atoms, 48 k-points, 6 steps): 6 s on 4 vCPUs (AMD EPYC 9R45).", "Our DFT code, r²SCAN+rVV10 single point with band energies, 3 runs (6 atoms, 48 k-points): from 6 s (bands at 61 k-points) to 11 s (bands at 122 k-points) on 4 vCPUs, summing to 25 s.", "Our DFT code, r²SCAN+rVV10+SOC single point with band energies (6 atoms, 36 k-points, bands at 16 k-points): 8 s on 4 vCPUs (AMD EPYC).", "Our DFT code, r²SCAN+rVV10+SOC single point with band energies (6 atoms, 36 k-points, with a search for the band edges over many further k-points): 3 s on one H100 GPU.", "Together these used 5.3 vCPU-minutes and 3 s of an H100."]}}